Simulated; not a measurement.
{"formula": "PmCl3", "space_group": "P6_3/mmc", "property": "effective masses", "method": {"name": "r²SCAN+rVV10 without spin–orbit coupling or phonons, as the bare bands' conductivity masses, averaged over each edge's carriers at 300 K", "program": "Our DFT code and BoltzTraP2 26.3.1", "known_error": "We have no test with 4f electrons in the core, and in our tests against HSE06 with spin–orbit coupling, r²SCAN's mean masses were 8% off for the electrons of 12 semiconductors and 13% off for the holes of nine, which were mostly too light."}, "notes": ["A carrier's mass is the harmonic mean over directions.", "The distance to the next band is the least at one k-point, among the states within 0.1 eV of the edge.", "Real 4f levels, which are left out, can lie within the gap, and then take the place of a band edge.", "The remaining notes are on the crystal's structure and ground state.", "Pm is calculated as trivalent, with its 4f electrons held in the core, so their moment and levels are left out. Its PAW file is pslibrary's, regenerated with an added f projector that was set by agreement with VASP.", "The gap in r²SCAN+rVV10 is usually too narrow, but the 4f levels that are left out, above all Pr's and Tb's, can really lie inside a wide gap, and make the real one narrower still."], "values": {"electron_mass_mₑ": 0.82, "electron_masses_by_direction_mₑ": {"in the ab plane": 1.2, "along c": 0.51}, "electron_density_of_states_mass_mₑ": 0.86, "effective_density_of_conduction_states_at_300_K_per_cm3": 2e+19, "conduction_bottom_at": "Γ", "distance_to_the_next_conduction_band_eV": 0.5, "hole_mass_mₑ": 1.6, "hole_masses_by_direction_mₑ": {"in the ab plane": 1.2, "along c": 5.6}, "hole_density_of_states_mass_mₑ": 2.0, "effective_density_of_valence_states_at_300_K_per_cm3": 6.9e+19, "valence_top_at": "Γ", "distance_to_the_next_valence_band_eV": 0.5}, "structure": {"cell": {"a": 8.931, "c": 3.749}, "sites": [["Pm", "2c", "1/3", "2/3", 0.25], ["Cl", "6h", 0.7956, 0.5912, 0.25]], "relaxed_in": "r²SCAN+rVV10", "starting_structure": "a calculated one from the Materials Project"}, "ground_state": {"method": "r²SCAN+rVV10", "program": "our DFT code", "energy_above_hull_meV_per_atom": 195, "magnetic_order_without_4f_moments": "none"}, "notes_on_the_results": {"notes": ["The remaining notes are on the crystal's structure and ground state.", "The crystal lies 195 meV per atom above another structure of this formula, one built by analogy with a form of CeCl₃, in space group P6_3/m."]}, "run_times": {"this_property": ["Our DFT code, r²SCAN+rVV10 single point with band energies, 2 runs (8 atoms, 54 k-points): 10 s (bands at 30 k-points) and 15 s (bands at 66 k-points) on 4 vCPUs (Intel Xeon).", "Our DFT code, r²SCAN+rVV10 single point with band energies, 3 runs (8 atoms, 54 k-points): from 7 s (bands at 102 k-points) to 19 s (bands at 320 k-points) on 16 vCPUs (Intel Xeon), summing to 41 s.", "BoltzTraP2, band interpolation and Boltzmann transport (8 atoms, 4 bands, 174 irreducible k-points): 3 s on 4 vCPUs (AMD EPYC).", "Together these used 13 vCPU-minutes."]}}